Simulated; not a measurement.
{"formula": "Ca3LaP2N", "space_group": "Immm", "property": "relaxed structure and formation energy", "method": {"name": "r²SCAN", "program": "dft", "known_error": "On compounds other than oxides and halides in our tests, it missed measured formation enthalpies by 0.06 eV per atom and volumes by 1.6% on average. Its competing phases and elements may have used any of our builds. Put on one zero, their energies agreed within 0.13 meV per atom in nine of ten, but about one magnetic run in fifty ended in another state."}, "notes": ["A learned potential took the relaxation's first steps, and DFT finished it. No distortion of lower symmetry was looked for, except any that an order of spins or orbitals brings, so the crystal may be unstable against one.", "The hull is built from a list of measured and predicted phases of these elements, in the same method. Most of those were relaxed by a learned potential and then loosely by DFT, which in a few left the potential's cell as it was.", "A label such as Ca1 counts that element's sites, in the structure's order.", "Our list of phases has no other structure of this formula, so none was compared."], "structure": {"cell": {"a": 4.659, "b": 4.799, "c": 14.994}, "sites": [["Ca", "2a", 0, 0, 0], ["Ca", "4j", 0.5, 0, 0.1734], ["La", "2c", 0.5, 0.5, 0], ["P", "4j", 0.5, 0, 0.3631], ["N", "2b", 0, 0.5, 0.5]], "relaxed_in": "r²SCAN", "before_relaxation": {"source": "a calculated one from the Alexandria database", "space_group": "Immm", "cell": {"a": 4.675, "b": 4.814, "c": 15.008}, "sites": [["Ca", "2a", 0, 0, 0], ["Ca", "4j", 0.5, 0, 0.174], ["La", "2c", 0.5, 0.5, 0], ["P", "4j", 0.5, 0, 0.3635], ["N", "2b", 0, 0.5, 0.5]]}}, "values": {"formation_energy_eV_per_atom": -1.352, "energy_above_hull_meV_per_atom": 60, "cohesive_energy_eV_per_atom": 4.46, "band_gap_eV": 0.9, "gap_is_direct": false, "least_direct_gap_eV": 0.93, "density_g_per_cm3": 3.32, "volume_Å3_per_atom": 23.95, "magnetic_order": "none", "dimensions_of_bonding": 3, "is_polar": false, "nearest_neighbours_Å": {"Ca–N": 2.33, "La–N": 2.4, "Ca–P": 2.84}, "neighbours": {"Ca1": "2 N at 2.33 Å (180° apart) and 4 P at 3.16 Å [CaN₂P₄ octahedron, uneven bonds, angles 81 to 99°]", "Ca2": "1 N at 2.60 Å and 5 P (1 at 2.84 and 4 at 3.39 Å) [CaNP₅ octahedron, uneven bonds, angles 81 to 99°]", "La": "2 N at 2.40 Å (180° apart) and 4 P at 3.10 Å [LaN₂P₄ octahedron, angles 83 to 97°]", "P": "7 Ca (1 at 2.84, 2 at 3.16 and 4 at 3.39 Å) and 2 La at 3.10 Å", "N": "4 Ca (2 at 2.33 and 2 at 2.60 Å) and 2 La at 2.40 Å"}, "shortest_distances_of_other_pairs_Å": {"Ca–La": 3.34, "Ca–Ca": 3.49}, "lowest_mixture_of_other_formulas": [{"formula": "Ca3PN", "space_group": "Pnma", "share_of_atoms": 0.714, "formation_energy_eV_per_atom": -1.247, "structure_is_by_analogy": true}, {"formula": "LaP", "space_group": "Fm-3m", "share_of_atoms": 0.286, "formation_energy_eV_per_atom": -1.823, "structure_is_from": "the Materials Project"}], "energy_above_that_mixture_meV_per_atom": 60}, "notes_on_the_results": {"notes": ["Through its 4 P and 2 N, Ca1 shares faces with 4 Ca and 4 La, edges with 2 Ca, and corners with 14 Ca (Ca–N/P–Ca 130 to 180°). Through its 5 P and 1 N, Ca2 shares faces with 2 Ca and 2 La, edges with 8 Ca, and corners with 11 Ca (Ca–N/P–Ca 130 to 180°) and 6 La. Through its 4 P and 2 N, La shares faces with 8 Ca, edges with 2 La, and corners with 12 Ca and 2 La (La–N–La 180°).", "The formation energy is relative to fcc Ca, double hcp La, black P (measured enthalpies usually start from red P or else from white P, which lies higher) and N₂ molecules.", "No moments survive from a start with parallel spins.", "The band gap is indirect, from Γ to the zone-boundary point k = (0, 0, 1). The least direct gap lies at the zone-boundary point k = (0, 0, 1). Here k is in the reciprocal axes of the conventional cell.", "At its size, the gap in r²SCAN is typically 20 to 40% too narrow, by our tests, and can be under half the real one."]}, "run_times": {"relaxation_and_ground_state": ["The learned potential PET-MAD, first guess at the structure, which DFT may not use (7 atoms): 14 s on 4 vCPUs (AMD EPYC).", "r²SCAN single point, 3 runs (7 atoms): from 9 s (64 k-points, spin-polarised) to 13 s (240 k-points) on 4 vCPUs (AMD EPYC), summing to 32 s.", "r²SCAN relaxation (7 atoms, 144 k-points, 5 steps): 16 s on 4 vCPUs (AMD EPYC).", "r²SCAN single point with band energies, 2 runs (7 atoms, 147 k-points): 10 s (bands at 14 k-points) and 25 s (bands at 147 k-points) on 4 vCPUs (AMD EPYC).", "Together these used 6.5 vCPU-minutes."]}}